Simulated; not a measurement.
{"formula": "K2Cr2O7", "space_group": "C2/c", "property": "phonon spectrum", "method": {"name": "harmonic phonons by finite displacements in r²SCAN", "program": "The DFT code for the forces and phonopy 4.13 for the interpolation, with our own scripts for the force constants and sums", "known_error": "In our tests of r²SCAN on insulators without moments, the highest optical frequency at Γ, without any longitudinal shift, was typically 1.3% from the measured one (91 crystals) and the entropy at 298 K 1.2% (62), with nine in ten within about 6 and 4%, but one soft polar mode was 30% too low."}, "notes": ["The force constants are from frozen waves at 6 distinct wavevectors, on a superlattice that is at least 14 Å across.", "The LO–TO splitting is from Born charges and ε∞ found by perturbation theory with r²SCAN.", "The optical frequencies at Γ are without the shift of the longitudinal modes.", "The sums over the modes are given whether or not the crystal survives to each temperature, and leave out anharmonicity and thermal expansion.", "An instability between the calculated wavevectors could be missed, as could a weak one to a uniform strain.", "The Debye temperature is that of a Debye spectrum with the same mean frequency, and can lie far from the usual one, which rests on the sound waves.", "Wavevectors q are in the reciprocal axes of the conventional cell.", "The remaining notes are on the crystal's structure and ground state.", "In a chromate or an alkali metal's vanadate, the gap in r²SCAN can be too wide, as four were by 15 to 23% in our tests."], "caution": "Some of these results are doubtful; see the notes after them.", "structure": {"cell": {"a": 12.976, "b": 7.369, "c": 7.426, "beta": 91.89}, "sites": [["K", "8f", 0.146, 0.1447, 0.3624], ["Cr", "8f", 0.1033, 0.3264, 0.8684], ["O", "4e", 0, 0.5664, 0.25], ["O", "8f", 0.059, 0.1952, 0.022], ["O", "8f", 0.165, 0.2034, 0.7285], ["O", "8f", 0.1774, 0.5203, 0.4541]], "relaxed_in": "r²SCAN", "starting_structure": "a measured one from the Crystallography Open Database"}, "values": {"has_imaginary_modes": false, "highest_frequency_cm-1": 1046, "optical_frequencies_at_gamma_cm-1": [26, 53, 59, 60, 71, 73, 74, 81, 91, 93, 97, 106, 106, 113, 117, 118, 118, 127, 133, 138, 141, 145, 148, 155, 156, 160, 168, 234, 236, 239, 244, 245, 248, 342, 342, 378, 380, 381, 384, 386, 387, 395, 398, 404, 406, 412, 413, 590, 597, 787, 795, 948, 949, 968, 970, 971, 979, 983, 984, 1005, 1008, 1013, 1014], "highest_longitudinal_frequency_at_gamma_cm-1": 1046, "frequencies_at_zone_boundary_cm-1": {"q = (1, 0, 0)": [30, 36, 36, 47, 50, 60, 71, 72, 78, 80, 85, 90, 91, 98, 98, 101, 102, 107, 114, 127, 128, 139, 142, 142, 143, 152, 154, 158, 158, 161, 238, 239, 241, 244, 248, 249, 341, 346, 375, 382, 383, 386, 387, 390, 391, 392, 406, 408, 408, 419, 594, 596, 787, 840, 949, 950, 970, 973, 975, 975, 989, 991, 995, 1017, 1019, 1029], "q = (0, 0, 1/2)": [38, 38, 44, 44, 55, 55, 69, 69, 74, 74, 92, 92, 100, 100, 106, 106, 113, 113, 116, 116, 130, 130, 141, 141, 148, 148, 153, 153, 162, 162, 236, 236, 244, 244, 246, 246, 342, 342, 380, 380, 382, 382, 390, 390, 396, 396, 407, 407, 412, 412, 594, 594, 802, 802, 950, 950, 973, 973, 976, 976, 995, 995, 1004, 1004, 1027, 1027], "q = (1, 0, 1/2)": [41, 41, 52, 52, 65, 65, 73, 73, 74, 74, 82, 82, 93, 93, 105, 105, 112, 112, 122, 122, 128, 128, 136, 136, 146, 146, 154, 154, 161, 161, 236, 236, 244, 244, 248, 248, 343, 343, 380, 380, 385, 385, 389, 389, 391, 391, 408, 408, 413, 413, 594, 594, 813, 813, 951, 951, 968, 968, 975, 975, 989, 989, 1012, 1012, 1024, 1024], "q = (1/2, 1/2, 0)": [41, 42, 48, 58, 68, 69, 72, 72, 74, 82, 85, 89, 89, 92, 96, 101, 107, 113, 121, 124, 132, 134, 134, 144, 147, 149, 152, 157, 158, 171, 235, 238, 243, 243, 244, 247, 341, 344, 380, 382, 384, 387, 387, 389, 392, 392, 404, 408, 411, 412, 594, 595, 796, 804, 948, 949, 969, 972, 973, 981, 985, 987, 999, 1005, 1023, 1045], "q = (1/2, 1/2, 1/2)": [45, 47, 55, 64, 66, 69, 70, 76, 77, 81, 89, 90, 93, 95, 100, 106, 109, 113, 117, 125, 129, 134, 134, 141, 145, 148, 149, 151, 159, 166, 235, 238, 240, 246, 246, 248, 342, 342, 381, 383, 383, 386, 387, 389, 392, 396, 405, 409, 410, 411, 591, 597, 788, 815, 950, 950, 965, 968, 975, 976, 987, 991, 997, 1008, 1024, 1043]}, "dispersion_cm-1": {"(ζ, 0, 0)": {"ζ = 0": [0, 0, 0, 26, 53, 60, 61, 71, 73, 74, 89, 91, 93, 97, 106, 106, 113, 117, 118, 121, 133, 138, 141, 144, 145, 148, 155, 156, 168, 168, 234, 236, 239, 244, 245, 249, 342, 342, 378, 380, 381, 387, 387, 389, 395, 398, 404, 406, 412, 413, 590, 597, 795, 839, 948, 949, 968, 971, 979, 983, 984, 991, 1005, 1008, 1014, 1030], "ζ = 1/2*": [21, 24, 33, 48, 51, 54, 60, 64, 77, 79, 88, 90, 92, 95, 102, 102, 110, 110, 120, 125, 134, 135, 139, 140, 149, 151, 151, 158, 163, 166, 235, 238, 241, 246, 246, 247, 342, 344, 376, 382, 382, 386, 386, 391, 392, 396, 405, 408, 410, 417, 593, 596, 791, 839, 949, 949, 969, 972, 977, 977, 989, 990, 1000, 1013, 1018, 1029], "ζ = 1": [30, 36, 36, 47, 50, 60, 71, 72, 78, 80, 85, 90, 91, 98, 98, 101, 102, 107, 114, 127, 128, 139, 142, 142, 143, 152, 154, 158, 158, 161, 238, 239, 241, 244, 248, 249, 341, 346, 375, 382, 383, 386, 387, 390, 391, 392, 406, 408, 408, 419, 594, 596, 787, 840, 949, 950, 970, 973, 975, 975, 989, 991, 995, 1017, 1019, 1029]}, "(0, ζ, 0)": {"ζ = 0": [0, 0, 0, 26, 53, 59, 60, 73, 73, 74, 81, 93, 97, 97, 106, 106, 113, 117, 118, 124, 127, 133, 138, 141, 145, 155, 156, 160, 168, 183, 234, 236, 239, 244, 245, 249, 342, 342, 378, 381, 381, 384, 387, 389, 395, 398, 404, 406, 412, 413, 592, 597, 787, 795, 948, 949, 968, 970, 979, 979, 983, 985, 1008, 1013, 1014, 1046], "ζ = 1/2*": [26, 40, 54, 65, 66, 67, 72, 76, 77, 81, 81, 83, 90, 91, 100, 101, 112, 116, 116, 120, 131, 135, 135, 144, 148, 150, 150, 156, 161, 171, 235, 239, 239, 243, 247, 248, 340, 344, 380, 381, 384, 385, 388, 389, 390, 394, 404, 408, 412, 413, 593, 597, 790, 808, 949, 949, 969, 971, 973, 981, 985, 987, 997, 1006, 1026, 1043], "ζ = 1": [30, 36, 36, 47, 50, 60, 71, 72, 78, 80, 85, 90, 91, 98, 98, 101, 102, 107, 114, 127, 128, 139, 142, 142, 143, 152, 154, 158, 158, 161, 238, 239, 241, 244, 248, 249, 341, 346, 375, 382, 383, 386, 387, 390, 391, 392, 406, 408, 408, 419, 594, 596, 787, 840, 949, 950, 970, 973, 975, 975, 989, 991, 995, 1017, 1019, 1029]}, "(0, 0, ζ)": {"ζ = 0": [0, 0, 0, 26, 53, 59, 60, 71, 73, 74, 87, 91, 93, 97, 106, 106, 113, 117, 118, 118, 130, 133, 141, 145, 147, 148, 155, 156, 168, 175, 234, 236, 239, 244, 245, 249, 342, 343, 378, 380, 382, 386, 387, 387, 395, 398, 404, 406, 412, 413, 590, 597, 795, 811, 949, 950, 968, 971, 979, 983, 984, 999, 1005, 1008, 1014, 1035], "ζ = 1/4*": [19, 23, 36, 45, 54, 57, 68, 70, 70, 74, 89, 89, 94, 99, 103, 103, 112, 116, 119, 125, 128, 135, 140, 143, 148, 149, 152, 153, 164, 172, 235, 236, 240, 244, 245, 248, 342, 343, 379, 380, 382, 384, 385, 391, 395, 398, 405, 409, 411, 413, 591, 596, 797, 808, 949, 950, 970, 971, 978, 980, 988, 999, 1004, 1006, 1019, 1033], "ζ = 1/2": [38, 38, 44, 44, 55, 55, 69, 69, 74, 74, 92, 92, 100, 100, 106, 106, 113, 113, 116, 116, 130, 130, 141, 141, 148, 148, 153, 153, 162, 162, 236, 236, 244, 244, 246, 246, 342, 342, 380, 380, 382, 382, 390, 390, 396, 396, 407, 407, 412, 412, 594, 594, 802, 802, 950, 950, 973, 973, 976, 976, 995, 995, 1004, 1004, 1027, 1027]}}, "density_of_states": {"bin_width_cm-1": 100, "percent_of_modes": [22, 24, 9, 15, 6, 3, 0, 1, 2, 13, 5]}, "mean_frequency_cm-1": 373, "mean_frequency_by_element_cm-1": {"K": 115, "Cr": 432, "O": 429}, "debye_temperature_of_the_mean_frequency_K": 715, "widest_gap_cm-1": 190, "branch_groups": [{"branches": 30, "range_cm-1": [0, 183], "kinetic_energy_percent": {"O": 44, "K": 40, "Cr": 16}}, {"branches": 6, "range_cm-1": [234, 249], "kinetic_energy_percent": {"O": 81, "Cr": 17}}, {"branches": 2, "range_cm-1": [340, 346], "kinetic_energy_percent": {"O": 96}}, {"branches": 12, "range_cm-1": [375, 419], "kinetic_energy_percent": {"O": 84, "Cr": 15}}, {"branches": 2, "range_cm-1": [590, 597], "kinetic_energy_percent": {"O": 60, "Cr": 40}}, {"branches": 2, "range_cm-1": [787, 861], "kinetic_energy_percent": {"O": 78, "Cr": 22}}, {"branches": 2, "range_cm-1": [948, 955], "kinetic_energy_percent": {"O": 95}}, {"branches": 10, "range_cm-1": [965, 1046], "kinetic_energy_percent": {"O": 71, "Cr": 29}}], "zero_point_energy_meV_per_atom": 69.3, "vibrational_free_energy_meV_per_atom": {"50 K": 69, "100 K": 65, "200 K": 51, "298 K": 28, "600 K": -77, "1000 K": -269}, "vibrational_entropy_J_per_K_mol_atoms": {"50 K": 3.5, "100 K": 9.4, "200 K": 18.7, "298 K": 25.6, "600 K": 40.1, "1000 K": 52.0}, "isochoric_heat_capacity_J_per_K_mol_atoms": {"50 K": 6.0, "100 K": 10.9, "200 K": 15.9, "298 K": 18.6, "600 K": 22.5, "1000 K": 23.9}, "isochoric_specific_heat_at_298_K_J_per_g_K": 0.697, "mean_on_site_force_constant_N_per_m": {"K": 35, "Cr": 994, "O": 279}, "rms_displacement_along_one_axis_at_298_K_Å": null, "rms_displacement_along_one_axis_at_0_K_Å": null, "rms_displacement_by_axis_at_298_K_Å": null}, "measured": ["Measured on K2Cr2O7 (α, P-1): heat capacity 219.7 J/(mol K) (298.15 K).", "Measured on K2Cr2O7 (P-1): heat capacity 219 J/(mol K) (273 K).", "Measured on K2Cr2O7 (α, P-1): standard entropy 291.2 J/(mol K) (298 K).", "Measured on K2Cr2O7 (triclinic, P-1): standard entropy 291 J/(mol K)."], "ground_state": {"method": "r²SCAN", "program": "dft", "energy_above_hull_meV_per_atom": 0, "magnetic_order": "none"}, "notes_on_the_results": {"notes": ["No mode is imaginary at the wavevectors that were calculated. Between them the interpolation dips to 5i cm⁻¹ in a few modes, which is probably its own error.", "The zone's boundary is listed only where a wave doubles the cell. The softest mode there has 41% of its kinetic energy on O, 36% on K and 23% on Cr. O moves furthest.", "The displacements are unsettled and may be far off, and the sums at 50 to 200 K are less sure than the rest, since they rest on the longest waves, which the interpolation makes too soft.", "The dispersion's lines are in the reciprocal axes of the conventional cell, and run from Γ up to the wave that doubles the primitive cell. A point with * is interpolated, which is least sure for the lowest branches, and can make a real mode imaginary. At ζ = 0 the longitudinal modes have their shift for that direction. Here the interpolation may well make the lowest modes too soft."]}, "run_times": {"this_property": ["r²SCAN single point (22 atoms, 4×4×4 k-mesh): 28 s on 4 vCPUs (AMD EPYC).", "r²SCAN single point, 151 runs: from 8 s (22 atoms, 4×4×4 k-mesh) to 42 s (44 atoms, 32 k-points) on 16 vCPUs (AMD EPYC), summing to 67 min.", "r²SCAN DFPT permittivity and Born charges with their ground state (22 atoms, 3×3×3 k-mesh, further k-points of its own for the field's response): 17 s on 16 vCPUs (AMD EPYC).", "phonopy, phonon spectrum and thermal properties from given force constants (22 atoms): 10 s on 4 vCPUs (AMD EPYC).", "phonopy, phonon density of states from given force constants (22 atoms): 4 s on 4 vCPUs (AMD EPYC).", "phonopy, phonon dispersion from given force constants (22 atoms): 2 s on 4 vCPUs (AMD EPYC).", "Together these used 18 vCPU-hours."]}}